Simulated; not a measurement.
{"film": "hydrogenated amorphous silicon nitride (SiN:H) with 20% H", "guest": "La", "charge": "+1", "method": "Plane-wave PAW DFT in our DFT code, at Γ, in fixed periodic cells with one added atom of the guest. Many starts were proposed by a learned potential, and r²SCAN found every structure here, with a cutoff of 330 eV, coarse grids and a held total spin. Energies are single points at those structures, with a free spin and the program's search for lower electronic states, in r²SCAN, r²SCAN+rVV10 and PBEsol at 570 eV, and in HSE06 and DD-PBE0 at 510 eV. (The cutoffs are smooth, and the program's warnings quote their upper ends, 10% higher.) Another method may prefer another site, spin or path than r²SCAN's. DD-PBE0 is PBE0 with 1/ε∞ of exact exchange, here 0.28. A full shell with a wide gap was tested for a magnetic state only in r²SCAN. There is no spin–orbit coupling, and no thermal or zero-point term. A cell's highest filled and lowest empty Kohn–Sham levels are given where they lie at the guest, shifted for its images, which can put them outside the gap.", "cells": "The film is modelled by 5 periodic cells, with no surface, which were chosen from 12 for a low energy and a wide gap. Each was built from chosen groups, with no dangling bond, by Wooten, Winer and Weaire's bond switching on our own rough springs, at a chosen 2.5 g/cm³, so its chemistry is assumed, and a deposited film has more defects. The learned potential PET-MAD-S 1.6 then relaxed each, with or without a brief anneal, and kept whichever of 40 or more local disturbances lowered it, and r²SCAN+rVV10 relaxed it to zero stress. This record uses 4 of them. Once relaxed, the fourth has one twofold N.", "check_against_measurements": "This has only loose comparisons. r²SCAN's barrier of Cu⁺ is 31% over a tracer's 1.1 eV in a CVD nitride with 16% H (Gupta et al., Appl. Phys. Lett., 1992, where the charge is our assumption). Na⁺'s is nine times a fit to flat-band shifts, whose prefactor is too low for a hop in the bulk. In the method's main check, which it missed, singly charged ions' barriers in SiO₂ and As₂Se₃ were about a quarter too low.", "known_errors": "Cells' barriers scatter by a median 21% of their mean. A missed chain leaves a barrier too high, and a missed site too low. Searched twice as hard from another seed, 11 barriers under 2.8 eV moved by a mean of 7% (37% at worst). Higher ones are usually too high: 11 moved by a mean of 12% (39% at worst), mostly downwards. The RPA, at r²SCAN's structures, differed from 113 full shells' barriers by a mean of 4%, and VASP's r²SCAN from 14 barriers by 1%. In cells four times as large, 9 barriers at charge +1 moved by a mean of 1.4%, and 3 other saddles weren't found again. Real films have rarer and deeper traps, and other defects, than a few small cells do.", "film_alone": {"atoms_in_a_cell": {"Si": 44, "N": 62, "H": 26}, "density_g_per_cm3": 2.55, "r²SCAN_permittivity_at_Γ_as_a_median_of_three_cells": {"static": 6.71, "optical": 3.53}, "gap_at_Γ_eV": {"r²SCAN": 4.3, "r²SCAN+rVV10": 4.19, "PBEsol": 3.71, "HSE06": 5.17, "DD-PBE0": 6.19}, "flaws_summed_over_these_cells": {"N with 4 bonds": 1, "N with 2 bonds": 1}}, "definitions": "A cell's barrier is the highest top on the lowest chain of hops found that takes the guest from its lowest site to a site at least 10 Å away, and counts from the lowest site. The search, in r²SCAN, pulled the guest from the low sites in many directions, ran elastic bands between some of them, converged the saddles that mattered, and relaxed to both sides of each. The other methods were run only at the first site and r²SCAN's one or two highest tops, so they can miss their own highest. It's that atom's own barrier, with no field and no other defect. The charge is the whole cell's, and the barrier has no correction for its images. The film's strain energy is that of its atoms as they stand, with the guest taken away, over the untouched film. Its lasting change compares the last site with the first, each emptied and relaxed. Two of the film's atoms count as bonded up to 0.33 Å over their covalent radii's sum, unless both are Si, Ge, B or P and they share two or more N, O or C neighbours. A bond is listed as broken or made only if their distance also changes by over 0.5 Å, and a metal's contacts with metals, Si or Ge aren't listed.", "this_charge's_mean_energy_over_the_stablest_at_mid-gap_eV": {"r²SCAN": 0.0, "HSE06": 0.0}, "mean_barrier_eV": {"r²SCAN": 4.57, "r²SCAN+rVV10": 4.6, "PBEsol": 4.31, "HSE06": 4.58, "DD-PBE0": 4.62}, "methods_spread_percent_of_r²SCAN's": 7, "methods_agree_on_the_cells'_order": true, "rates": {"about": "log₁₀ of the rate a second of such a move, from each method's mean barrier, with an assumed prefactor of 10¹³ a second, no field, and the film and the charge unchanged. An error of 0.2 eV is 1.5 powers of ten at 400 °C.", "100 °C": {"r²SCAN": -48.7, "r²SCAN+rVV10": -49.1, "PBEsol": -45.2, "HSE06": -48.9, "DD-PBE0": -49.4, "r²SCAN's_slowest_and_fastest_cells": [-60.2, -42.2]}, "400 °C": {"r²SCAN": -21.2, "r²SCAN+rVV10": -21.4, "PBEsol": -19.3, "HSE06": -21.3, "DD-PBE0": -21.6, "r²SCAN's_slowest_and_fastest_cells": [-27.6, -17.6]}}, "by_cell": {"cell 1": {"search": "6 paths that a learned potential proposed, 371 pulls (43 of them drawing together atoms of the film that had lost a bond) and 8 bands met 141 sites and 46 converged saddles, in 14,377 force calls, of which the last 7,320 gained little or nothing.", "barrier_eV": {"r²SCAN": 4.36, "r²SCAN+rVV10": 4.37, "PBEsol": 4.07, "HSE06": 4.37, "DD-PBE0": 4.4}, "r²SCAN": {"lowest_site": {"film's_bonds_changed": {"broken": {"Si–N": 1, "N–H": 2}, "made": {"Si–H": 1, "N–H": 1}}, "neighbours_Å": "N 2.43, N 2.57, N 2.63, N 2.73, N 2.78, N 2.85, N 2.87", "guest's_Bader_charge_e": 2.07, "cell's_moment_μB": 0, "lowest_empty_level": {"over_the_film's_valence_edge_eV": 3.02, "share_on_the_guest": 0.68}, "film's_strain_energy_eV": 5.11, "atoms_within_3.6_Å_of_the_guest_xyz": "N 0.80 0.95 2.08; N -0.07 0.92 -2.40; N 2.27 1.32 0.00; N -1.68 -0.61 2.06; N -0.59 -2.66 0.55; N -1.91 -1.23 -1.73; N -1.63 1.92 1.39; H -1.29 -1.98 -2.04; Si -0.06 2.37 2.04; H 2.74 -0.67 -1.44; Si 2.45 1.01 1.78; H -0.86 -3.07 -0.35; Si -1.53 0.14 -2.86; Si -2.03 -2.20 1.40; H 3.08 1.11 -0.59; Si -2.78 0.74 1.83; N 0.46 3.33 0.71; Si 1.71 2.96 -0.42; H -2.07 2.68 0.88"}, "highest_top": {"distance_from_the_lowest_site_Å": 6.3, "film's_bonds_changed_since_then": {"broken": {"N–H": 1}, "made": {"N–H": 1}}, "neighbours_Å": "H 2.20, N 2.35, H 2.36, H 2.39, N 2.46, N 2.95, N 3.11, N 3.21", "guest's_Bader_charge_e": 2.07, "cell's_moment_μB": 0, "lowest_empty_level": {"over_the_film's_valence_edge_eV": 1.73, "share_on_the_guest": 0.8}, "film's_strain_energy_eV": 6.68, "atoms_within_3.6_Å_of_the_guest_xyz": "H -1.34 0.44 1.69; N 1.35 -0.50 -1.86; H -0.83 -1.60 1.53; H -1.55 0.51 -1.75; N 1.05 0.05 2.22; H 1.68 0.41 -2.20; H 1.98 -0.34 2.08; N -2.75 -1.08 -0.01; Si 0.03 -1.31 2.74; Si 2.65 -1.24 -0.88; N 1.87 -2.48 0.01; Si -2.77 0.09 1.41; N 3.20 0.02 0.12; Si -2.81 -0.32 -1.61; H 2.50 2.36 -0.75; H -0.56 3.35 1.15"}, "hops": [{"top_eV": 0.83, "neighbours_at_the_top_Å": "N 2.43, N 2.49, H 2.57, N 2.65, N 2.65, N 2.78, N 2.83, N 2.86", "next_site_eV": 0.57, "neighbours_there_Å": "N 2.45, N 2.50, N 2.62, H 2.68, N 2.78, N 2.80, N 2.81", "guest_moves_Å": 0.2, "film's_largest_move_Å": 2.4}, {"top_eV": 1.8, "neighbours_at_the_top_Å": "N 2.33, N 2.56, H 2.61, N 2.65, H 2.79, N 2.92, N 3.01, N 3.14", "next_site_eV": 0.89, "neighbours_there_Å": "H 2.23, N 2.45, N 2.59, N 2.70, H 2.89, N 2.92, N 2.95, N 3.11", "guest_moves_Å": 3.0, "film's_largest_move_Å": 1.6, "lesser_sites_passed": 2}, {"top_eV": 1.32, "neighbours_at_the_top_Å": "H 2.23, N 2.38, N 2.61, N 2.65, N 2.74", "next_site_eV": 1.0, "neighbours_there_Å": "N 2.45, H 2.51, N 2.61, N 2.66, N 2.80, N 2.87, N 2.91, N 3.03", "guest_moves_Å": 2.0, "film's_largest_move_Å": 0.6}, {"top_eV": 4.36, "neighbours_at_the_top_Å": "H 2.20, N 2.35, H 2.36, H 2.39, N 2.46, N 2.95, N 3.11, N 3.21", "next_site_eV": 2.81, "neighbours_there_Å": "H 2.34, N 2.53, H 2.54, N 2.60, N 2.73, H 2.95, N 3.13", "guest_moves_Å": 4.9, "film's_largest_move_Å": 1.3}, {"top_eV": 3.04, "neighbours_at_the_top_Å": "H 2.38, N 2.46, N 2.55, H 2.65, N 2.86, N 3.12, N 3.22", "next_site_eV": 2.37, "neighbours_there_Å": "N 2.39, H 2.54, H 2.57, H 2.69, N 2.69, N 2.78, N 2.87", "guest_moves_Å": 2.6, "film's_largest_move_Å": 1.6}, {"top_eV": 3.21, "neighbours_at_the_top_Å": "H 2.14, N 2.32, H 2.37, N 2.39, N 3.02", "next_site_eV": 1.78, "neighbours_there_Å": "H 2.32, H 2.34, N 2.35, N 2.43, N 2.73, N 2.88, N 3.17, N 3.23", "guest_moves_Å": 3.8, "film's_largest_move_Å": 1.8}], "film's_bonds_changed_at_the_end": {"broken": {"N–H": 1}, "made": {"N–H": 1}}, "lasting_change_in_the_film_eV": 0.04}}, "cell 2": {"search": "480 pulls (139 of them drawing together atoms of the film that had lost a bond) and 11 bands met 235 sites and 38 converged saddles, in 22,786 force calls, of which the last 7,673 gained little or nothing.", "barrier_eV": {"r²SCAN": 4.43, "r²SCAN+rVV10": 4.47, "PBEsol": 4.14, "HSE06": 4.45, "DD-PBE0": 4.48}, "r²SCAN": {"lowest_site": {"film's_bonds_changed": {"broken": {"N–H": 2}, "made": {"H–H": 1}}, "neighbours_Å": "N 2.52, N 2.55, N 2.56, N 2.58, N 2.76, N 3.01, N 3.10, N 3.21, N 3.23", "guest's_Bader_charge_e": 2.09, "cell's_moment_μB": 0, "lowest_empty_level": {"over_the_film's_valence_edge_eV": 3.46, "share_on_the_guest": 0.76}, "film's_strain_energy_eV": 6.6, "atoms_within_3.6_Å_of_the_guest_xyz": "N 0.50 2.47 -0.09; N 1.00 0.90 -2.17; N 1.92 -1.43 -0.90; N 1.71 0.76 1.77; N -2.62 -0.85 0.17; H 2.54 -0.69 -1.21; N -1.15 -1.82 2.10; N -2.51 1.72 0.61; Si 1.35 2.38 1.50; N -2.48 0.54 -1.97; N 1.69 -1.94 1.96; Si 1.19 2.53 -1.87; Si 1.10 -2.31 -2.20; N 0.11 -3.25 -1.12; Si 2.62 -2.24 0.53; Si -3.23 0.33 1.32; Si -3.02 -1.03 -1.51"}, "highest_top": {"distance_from_the_lowest_site_Å": 7.8, "film's_bonds_changed_since_then": {"broken": {"H–H": 1}, "made": {"Si–H": 1, "N–H": 1}}, "neighbours_Å": "H 2.15, H 2.31, N 2.56, N 2.66, N 2.73", "guest's_Bader_charge_e": 2.06, "cell's_moment_μB": 0, "lowest_empty_level": {"over_the_film's_valence_edge_eV": 1.96, "share_on_the_guest": 0.81}, "film's_strain_energy_eV": 7.69, "atoms_within_3.6_Å_of_the_guest_xyz": "H 1.23 -0.92 1.51; H -0.73 2.12 -0.54; N -2.43 -0.69 -0.44; N -0.81 0.60 -2.46; H -0.04 -2.41 1.18; H -2.06 -1.66 -0.51; N 1.59 1.72 -1.40; H -1.39 2.24 1.10; Si -0.14 2.25 -1.91; Si 2.69 -0.66 1.26; N -0.70 2.36 1.85; N 2.60 1.17 1.23; H 2.51 -1.73 -0.80; N 3.07 -0.98 -0.36; Si -2.40 -0.15 -2.17; H -1.33 -1.79 2.45; Si 2.29 2.52 0.04"}, "hops": [{"top_eV": 4.07, "neighbours_at_the_top_Å": "H 2.08, N 2.28, N 2.55, N 2.56, N 2.61, H 2.63, N 2.91, N 3.23", "next_site_eV": 2.05, "neighbours_there_Å": "N 2.39, N 2.45, N 2.48, H 2.53, N 2.64, H 2.73, N 2.77, N 2.96, N 3.26", "guest_moves_Å": 3.7, "film's_largest_move_Å": 1.7, "lesser_sites_passed": 1}, {"top_eV": 3.25, "neighbours_at_the_top_Å": "H 2.24, H 2.34, N 2.39, N 2.53, H 2.63, N 2.81, N 2.91, N 3.18", "next_site_eV": 1.15, "neighbours_there_Å": "N 2.29, H 2.42, N 2.64, N 2.73, H 2.74, N 2.84, N 2.88, N 3.01, N 3.33", "guest_moves_Å": 0.6, "film's_largest_move_Å": 3.0, "lesser_sites_passed": 1}, {"top_eV": 2.56, "neighbours_at_the_top_Å": "H 2.20, N 2.26, N 2.64, N 2.64, N 2.91, H 2.91, N 3.13, N 3.20", "next_site_eV": 1.07, "neighbours_there_Å": "H 2.23, N 2.40, N 2.71, N 2.74, N 2.75, N 2.90, N 2.98", "guest_moves_Å": 0.2, "film's_largest_move_Å": 4.1}, {"top_eV": 4.3, "neighbours_at_the_top_Å": "H 2.07, H 2.23, H 2.48, N 2.54, H 2.57, N 2.71", "next_site_eV": 3.32, "neighbours_there_Å": "H 2.29, H 2.50, N 2.52, H 2.56, H 2.58, H 2.58, N 2.59, N 2.61, H 2.74, N 3.13", "guest_moves_Å": 5.2, "film's_largest_move_Å": 5.7, "lesser_sites_passed": 2}, {"top_eV": 4.43, "neighbours_at_the_top_Å": "H 2.15, H 2.31, N 2.56, N 2.66, N 2.73", "next_site_eV": 2.21, "neighbours_there_Å": "H 2.29, H 2.35, N 2.47, N 2.59, N 2.69, N 2.73, N 2.99", "guest_moves_Å": 2.9, "film's_largest_move_Å": 2.1, "lesser_sites_passed": 1}, {"top_eV": 3.12, "neighbours_at_the_top_Å": "N 2.32, H 2.36, N 2.53, N 2.53, N 2.71, N 3.08", "next_site_eV": 2.09, "neighbours_there_Å": "H 2.23, N 2.40, N 2.57, N 2.63, N 2.75, N 2.94, N 3.00", "guest_moves_Å": 4.2, "film's_largest_move_Å": 2.1}], "film's_bonds_changed_at_the_end": {"broken": {"H–H": 1}, "made": {"Si–H": 1, "N–H": 1}}, "lasting_change_in_the_film_eV": -0.52}}, "cell 3": {"search": "7 paths that a learned potential proposed, 768 pulls (306 of them drawing together atoms of the film that had lost a bond) and 25 bands met 281 sites and 116 converged saddles, in 36,085 force calls, of which the last 4,129 gained little or nothing.", "barrier_eV": {"r²SCAN": 4.09, "r²SCAN+rVV10": 4.14, "PBEsol": 4.09, "HSE06": 4.13, "DD-PBE0": 4.16}, "r²SCAN": {"lowest_site": {"film's_bonds_changed": {"broken": {"Si–N": 6}, "made": {"Si–N": 6, "Si–Si": 1}}, "neighbours_Å": "H 2.36, N 2.56, N 2.59, N 2.63, N 2.64, N 2.65, N 2.75, N 2.92, N 2.92", "cell's_moment_μB": 0, "lowest_empty_level": {"over_the_film's_valence_edge_eV": 3.36, "share_on_the_guest": 0.7}, "film's_strain_energy_eV": 4.59, "atoms_within_3.6_Å_of_the_guest_xyz": "H 1.31 1.02 -1.68; N -1.44 1.90 -0.95; N -2.57 -0.26 0.19; N -1.11 0.11 2.38; N 1.14 -2.11 -1.11; N -1.23 -0.33 -2.32; N -1.37 -2.36 -0.38; N 0.56 -2.44 1.50; N 2.64 -0.89 0.87; Si 1.92 -2.42 0.45; Si -2.75 1.48 0.03; H -0.63 -0.43 3.09; Si -2.62 -1.29 -1.28; Si -1.31 1.51 -2.57; Si -2.63 -0.72 1.83; Si -1.11 -2.85 1.28; Si -0.26 -3.13 -1.44; Si 1.32 2.47 -2.02; H 0.83 -2.35 2.48; H 0.98 3.27 -0.83; N 3.24 1.54 -0.23"}, "highest_top": {"distance_from_the_lowest_site_Å": 8.3, "film's_bonds_changed_since_then": {"broken": {"Si–N": 3, "Si–H": 1, "N–H": 1}, "made": {"Si–H": 1, "Si–N": 2, "N–H": 1}}, "neighbours_Å": "H 2.30, H 2.33, N 2.48, N 2.74, N 2.75, N 2.87, N 2.91", "guest's_Bader_charge_e": 2.11, "cell's_moment_μB": 0, "lowest_empty_level": {"over_the_film's_valence_edge_eV": 2.32, "share_on_the_guest": 0.86}, "film's_strain_energy_eV": 7.53, "atoms_within_3.6_Å_of_the_guest_xyz": "H -0.16 -2.29 -0.13; H -0.73 0.60 2.13; N -0.34 -0.52 2.39; N -0.31 1.33 -2.07; N 1.51 2.26 0.33; N 2.07 -1.07 1.46; H 1.74 -1.98 1.10; H 2.31 1.62 0.45; N -1.86 -0.86 -2.00; N -2.76 -0.58 0.71; H -0.41 2.33 -1.84; Si -1.98 0.80 -2.30; N -1.88 1.34 2.27; Si 1.18 -0.90 2.97; N -2.88 1.43 -0.99; Si -3.02 -1.28 -0.80; Si -1.20 -3.32 0.14; Si -3.24 1.25 0.95"}, "hops": [{"top_eV": 3.6, "neighbours_at_the_top_Å": "H 2.25, N 2.40, N 2.65, N 2.73, N 2.82", "next_site_eV": 2.38, "neighbours_there_Å": "H 2.37, H 2.38, N 2.43, N 2.53, N 2.53, N 2.80, N 2.81, N 2.98", "guest_moves_Å": 8.3, "film's_largest_move_Å": 1.4, "lesser_sites_passed": 4}, {"top_eV": 3.72, "neighbours_at_the_top_Å": "N 2.41, N 2.51, H 2.53, N 2.55, H 2.67, N 2.75, N 2.85, N 2.87, N 2.96", "next_site_eV": 2.63, "neighbours_there_Å": "H 2.40, N 2.51, H 2.53, N 2.54, N 2.63, N 2.72, N 2.93, N 3.02, N 3.08, N 3.12", "guest_moves_Å": 0.2, "film's_largest_move_Å": 3.1, "lesser_sites_passed": 1}, {"top_eV": 4.09, "neighbours_at_the_top_Å": "H 2.30, H 2.33, N 2.48, N 2.74, N 2.75, N 2.87, N 2.91", "next_site_eV": 1.49, "neighbours_there_Å": "N 2.28, N 2.62, H 2.65, N 2.67, N 2.73, N 2.78, N 3.03, N 3.34, N 3.36", "guest_moves_Å": 0.5, "film's_largest_move_Å": 3.1, "lesser_sites_passed": 2}, {"top_eV": 3.46, "neighbours_at_the_top_Å": "N 2.37, H 2.53, N 2.55, N 2.66, N 2.66, N 2.72, N 2.99, N 3.15", "next_site_eV": 2.49, "neighbours_there_Å": "N 2.38, N 2.44, H 2.44, N 2.63, N 2.67, N 2.79, N 2.80", "guest_moves_Å": 0.5, "film's_largest_move_Å": 2.3}, {"top_eV": 3.79, "neighbours_at_the_top_Å": "N 2.40, H 2.47, N 2.50, N 2.67, N 2.71, N 2.73, N 2.77", "next_site_eV": 1.96, "neighbours_there_Å": "N 2.46, H 2.48, N 2.54, N 2.66, N 2.69, N 2.71, N 2.77", "guest_moves_Å": 0.2, "film's_largest_move_Å": 1.4}, {"top_eV": 3.95, "neighbours_at_the_top_Å": "N 2.37, H 2.54, N 2.59, N 2.66, N 2.70, N 2.75", "next_site_eV": 3.02, "neighbours_there_Å": "N 2.44, H 2.56, N 2.58, N 2.59, N 2.69, N 2.84, N 3.00, N 3.02, N 3.31", "guest_moves_Å": 1.7, "film's_largest_move_Å": 3.0, "lesser_sites_passed": 4}], "film's_bonds_changed_at_the_end": {"broken": {"Si–N": 5, "N–H": 2}, "made": {"Si–N": 6, "N–H": 2}}, "lasting_change_in_the_film_eV": -0.92}}, "cell 4": {"search": "10 paths that a learned potential proposed, 534 pulls (131 of them drawing together atoms of the film that had lost a bond) and 13 bands met 356 sites and 69 converged saddles, in 29,825 force calls, of which the last 7,587 gained little or nothing.", "barrier_eV": {"r²SCAN+rVV10": 5.43, "PBEsol": 4.94, "HSE06": 5.37, "DD-PBE0": 5.43}, "r²SCAN": {"lowest_site": {"film's_bonds_changed": {"broken": {"Si–N": 1, "N–H": 1}, "made": {"Si–H": 1}}, "neighbours_Å": "N 2.38, N 2.53, N 2.78, N 3.01, N 3.04, N 3.05, N 3.07, N 3.12, N 3.17", "guest's_Bader_charge_e": 2.08, "cell's_moment_μB": 0, "lowest_empty_level": {"over_the_film's_valence_edge_eV": 2.82, "share_on_the_guest": 0.91}, "film's_strain_energy_eV": 5.03, "atoms_within_3.6_Å_of_the_guest_xyz": "N 0.29 -2.25 0.73; N 1.43 -1.20 -1.70; N 2.74 -0.05 0.46; Si 0.23 -1.80 2.39; N -0.53 1.50 2.55; N 1.37 -0.48 2.67; N 0.27 2.26 -2.02; N -1.39 2.73 0.27; H 1.91 2.39 0.56; N -1.43 -1.18 2.51; N -2.95 0.64 -0.95; Si 2.86 -1.33 -0.71; H -0.07 1.67 -2.79; Si -2.89 1.80 0.40; Si 3.07 1.62 0.04; N -2.93 0.79 1.76; H -3.46 -0.18 -0.64; Si 1.10 -3.38 -0.31"}, "highest_top": {"distance_from_the_lowest_site_Å": 6.0, "film's_bonds_changed_since_then": {"broken": {"Si–H": 1}, "made": {"Si–N": 1, "N–H": 1}}, "neighbours_Å": "H 2.27, H 2.61, N 2.65, H 2.74, H 2.87, Si 2.97, N 3.02", "guest's_Bader_charge_e": 1.67, "cell's_moment_μB": 0.0, "guest's_Hirshfeld_moment_μB": 0.01, "film's_strain_energy_eV": 4.3, "atoms_within_3.6_Å_of_the_guest_xyz": "H 1.50 0.61 1.60; H -1.05 -1.18 -2.07; N -0.30 -1.99 1.73; N -1.15 -0.22 -2.43; H 2.35 0.05 -1.41; N 2.54 0.77 -0.72; H -2.85 -0.31 0.14; Si 2.77 0.05 0.84; Si 1.59 -2.37 0.82; N 0.88 -2.76 -0.85; Si -1.95 -2.20 1.16; N -2.91 -0.69 1.09; N -1.83 -2.62 -0.56; N 1.56 -0.73 -2.77; H -1.55 -0.11 2.97; Si 0.23 0.16 -3.42"}, "hops": [{"top_eV": 4.88, "top_is": "the highest point of a pull or a band, as no saddle converged", "neighbours_at_the_top_Å": "H 2.12, H 2.57, N 2.58, N 2.69, Si 2.87", "next_site_eV": 2.76, "neighbours_there_Å": "N 2.43, H 2.50, N 2.60, N 2.79, Si 2.88", "guest_moves_Å": 4.1, "film's_largest_move_Å": 4.4, "lesser_sites_passed": 6}, {"neighbours_at_the_top_Å": "H 2.27, H 2.61, N 2.65, H 2.74, H 2.87, Si 2.97, N 3.02", "next_site_eV": 3.47, "neighbours_there_Å": "H 2.24, N 2.53, H 2.76, N 2.91, Si 2.97", "guest_moves_Å": 2.1, "film's_largest_move_Å": 1.6, "lesser_sites_passed": 1}, {"top_eV": 4.97, "neighbours_at_the_top_Å": "H 2.11, H 2.37, N 2.70, H 2.74, N 3.17", "next_site_eV": 2.1, "neighbours_there_Å": "H 2.23, N 2.40, N 2.56, N 2.58, N 2.93", "guest_moves_Å": 2.8, "film's_largest_move_Å": 3.7, "lesser_sites_passed": 5}, {"top_eV": 5.24, "neighbours_at_the_top_Å": "H 2.14, H 2.41, H 2.42, N 2.83, N 2.85", "next_site_eV": 1.59, "neighbours_there_Å": "N 2.34, N 2.35, H 2.39, H 2.49, N 2.64, N 2.69, H 2.76, N 2.95, N 2.97", "guest_moves_Å": 3.4, "film's_largest_move_Å": 3.3, "lesser_sites_passed": 5}, {"top_eV": 4.55, "neighbours_at_the_top_Å": "H 2.02, H 2.50, N 2.60, N 2.62, H 2.75, N 2.76, H 2.84, N 2.88", "next_site_eV": 1.91, "neighbours_there_Å": "H 2.42, N 2.56, N 2.64, N 2.69, N 2.77, H 2.84, N 2.85, Si 3.19", "guest_moves_Å": 0.6, "film's_largest_move_Å": 3.3, "lesser_sites_passed": 1}, {"top_eV": 5.29, "neighbours_at_the_top_Å": "H 2.26, H 2.29, N 2.35, N 2.52, N 2.54", "next_site_eV": 2.22, "neighbours_there_Å": "N 2.26, H 2.38, N 2.52, N 2.61, N 2.67, H 2.77, N 2.87, N 2.96, N 3.07, N 3.19", "guest_moves_Å": 3.3, "film's_largest_move_Å": 2.6, "lesser_sites_passed": 2}], "film's_bonds_changed_at_the_end": {"broken": {"Si–N": 1, "Si–H": 1}, "made": {"Si–N": 1, "N–H": 1}}, "lasting_change_in_the_film_eV": -2.78}}}, "doubts": ["Some of these results are doubtful; see the notes after them."], "notes_on_the_results": {"doubts": ["At the lowest site in cell 4, the guest binds to or undoes a flaw of the cell's own (N with 2 bonds), which may hold some of the charge, and may be rarer in a real film."]}, "run_times": ["further relaxations at one charge, in r²SCAN at the searches' cutoff, in our DFT code, 4 runs (133 atoms): 1,043 to 1,244 s each on 8 vCPUs (AMD EPYC).", "a stretch of the search for hops, in r²SCAN at the searches' cutoff, in our DFT code, 15 runs (133 atoms): 521 to 7,915 s each on 8 vCPUs (AMD EPYC, Intel Xeon).", "searches for saddles and their ends with a learned potential, and not DFT, 8 runs (133 atoms): 274 to 502 s each on one shared H100.", "saddles from proposed paths, in r²SCAN at the searches' cutoff, in our DFT code, 3 runs (133 atoms): 5,176 to 8,190 s each on 8 vCPUs (AMD EPYC).", "a stretch of the search for hops, in r²SCAN at the searches' cutoff, in our DFT code, 8 runs (133 atoms): 2,820 to 8,557 s each on 16 vCPUs (AMD EPYC, Intel Xeon, Intel Xeon 6975P-C).", "single points in r²SCAN, with the search for lower states, in our DFT code, 16 runs (132 to 133 atoms): 57 to 1,651 s each on 8 vCPUs (AMD EPYC, AMD EPYC 9755, Intel Xeon, Intel Xeon 6975P-C, Intel Xeon Platinum 8375C).", "single points in r²SCAN, then r²SCAN+rVV10, then PBEsol, with the search for lower states, in our DFT code, 11 runs (133 atoms): 126 to 806 s each on 8 vCPUs (AMD EPYC, AMD EPYC 9755, Intel Xeon, Intel Xeon Platinum 8488C).", "single points in HSE06, then DD-PBE0, with the search for lower states, in our DFT code, 7 runs (133 atoms): 26 to 42 s each on one H100.", "relaxations of the film with the guest taken out, in r²SCAN at the searches' cutoff, in our DFT code, 4 runs (132 atoms): 184 to 830 s each on 4 vCPUs (AMD EPYC 9755, Intel Xeon).", "bands that could complete a lower chain, in r²SCAN at the searches' cutoff, in our DFT code, 4 runs (133 atoms): 36 to 42 s each on one H100.", "a stretch of the search for hops, in r²SCAN at the searches' cutoff, in our DFT code, 3 runs (133 atoms): 471 to 1,483 s each on one H100.", "single points in HSE06, then DD-PBE0, with the search for lower states, in our DFT code (133 atoms): 25 s on one H200.", "single points in HSE06, then DD-PBE0, with the search for lower states, in our DFT code, 3 runs (133 atoms): 482 to 1,063 s each on 16 vCPUs (AMD EPYC, Intel Xeon)."]}